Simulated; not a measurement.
{"formula": "BaPdRhO6", "space_group": "P312", "property": "effective masses", "method": {"name": "r²SCAN without spin–orbit coupling or phonons, as the bare bands' conductivity masses, averaged over each edge's carriers at 300 K", "program": "The DFT code and BoltzTraP2 26.3.1", "known_error": "We have no test on magnets or on bands as narrow as its electrons', whose masses depend strongly on the functional, and whose real carriers often hop as small polarons."}, "notes": ["A carrier's mass is the harmonic mean over directions.", "The distance to the next band is the least at one k-point, among the states within 0.1 eV of the edge.", "The moments are held in their order, which a real crystal may have lost at 300 K. Another order, even of nearly the same energy, can halve or double a heavy mass.", "Values are capped at 50 mₑ. A heavier mass is only rough, and the interpolation's noise can make it far too light.", "The remaining notes are on the crystal's structure and ground state.", "r²SCAN can choose the wrong magnetic order, or give one to a crystal that really has none."], "caution": "Some of these results are doubtful; see the notes after them.", "values": {"electron_mass_mₑ": 14, "electron_masses_by_direction_mₑ": {"in the ab plane": 9.3, "along c": "over 50"}, "electron_density_of_states_mass_mₑ": 11, "effective_density_of_conduction_states_at_300_K_per_cm3": 8.6e+20, "distance_to_the_next_conduction_band_of_its_spin_eV": 0.32, "hole_mass_mₑ": 1.9, "hole_masses_by_direction_mₑ": {"in the ab plane": 1.3, "along c": 41}, "hole_density_of_states_mass_mₑ": 3.8, "effective_density_of_valence_states_at_300_K_per_cm3": 1.9e+20, "distance_to_the_next_valence_band_of_its_spin_eV": 0.09}, "structure": {"cell": {"a": 5.203, "c": 5.758}, "sites": [["Ba", "1a", 0, 0, 0], ["Pd", "1d", "1/3", "2/3", 0.5], ["Rh", "1f", "2/3", "1/3", 0.5], ["O", "6l", 0.3794, 0.0074, 0.6867]], "relaxed_in": "r²SCAN", "starting_structure": "a calculated one from the Alexandria database"}, "ground_state": {"method": "r²SCAN", "program": "dft", "energy_above_hull_meV_per_atom": 95, "magnetic_order": "antiferromagnetic"}, "notes_on_the_results": {"notes": ["Electrons: 9.31 mₑ in the ab plane and 1300 along c, with a harmonic mean of 13.9. Their density-of-states mass, with all bands and valleys, is 10.6 mₑ. At the edge's own wavevector, the next band of its spin lies 0.32 eV higher. Among the states within 0.1 eV of the edge, that vertical distance is no smaller.", "The gap of these bands, 0.28 eV, is well under HSE06's, 1.01, but HSE06 can overstate the gaps of such compounds, so either may be the nearer.", "The real crystal may be a metal, without these band edges.", "The magnetic cell is twice as large as the crystal's primitive cell. That folds the bands, so the next band can be the same one, brought from another wavevector.", "The remaining notes are on the crystal's structure and ground state.", "Without a U, the gap in r²SCAN of a compound with moments on an open d shell can be several times too narrow.", "The ground state leaves out spin–orbit coupling, which is strong on Rh, and can change or remove the moments, and with them the order and any gap."]}, "run_times": {"this_property": ["r²SCAN single point with band energies, 6 runs (18 atoms, 500 k-points, spin-polarised): from 25 s (bands at 1 k-point) to 2.0 min (bands at 320 k-points) on 16 vCPUs (AMD EPYC), summing to 5.7 min.", "BoltzTraP2, band interpolation and Boltzmann transport (18 atoms, 14 bands, 147 irreducible k-points): 8 s on 4 vCPUs (AMD EPYC).", "Together these used 92 vCPU-minutes."]}}